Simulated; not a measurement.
{"material": "amorphous SiO₂/largely crystalline HfO₂ with an oxide layer of 50% Cs and 50% Te", "family": "dipole layers between amorphous silica and largely crystalline hafnia", "design": {"dopant": "Te", "codopant": "Cs", "share": 50}, "added_cations_1e14_per_cm2": {"Cs": 3.63, "Te": 3.63}, "method": "Learned potentials made this structure. NEP89 quenched the two films, and PET-MAD relaxed them, and then, with every mass set to 25 u, melted the middle of the stack at 5000 K, held it at 3200 K for 4.5 ps, cooled it to 1400 K in 9 ps and then to 100 K, and relaxed it. r²SCAN at 500 eV (PAW, Γ point, dipole correction) then relaxed it for up to 12 steps, towards 0.12 eV/Å. Atoms tagged 0 stayed where the potentials put them, and those tagged 2 moved as one body. The undoped stacks' and crystalline oxides' values were calculated beforehand in the DFT code, with the same PAW files. A threshold shift is the vacuum step of a blank, which is the same stack with a layer of HfO₂, less this stack's.", "check_against_measurements": "This method missed its check: for six elements, differences between mean shifts were 0.32 V off, where 0.25 was allowed and predicting no change gives 0.44. That supports a large change's direction, and not its size. The other quantities are unchecked. No measured shift was compared for Cs. No measured shift was compared for Te.", "limits": "There is no silicon channel, gate metal or fixed charge, and the layer was put at the interface by hand. The potentials have no explicit long-range electrostatics. PET-MAD's energies favour large dipoles more than r²SCAN's do, so it probably exaggerates differences between layers. The slab's free faces can set its gap. The melt's height is fixed by an assumed volume for each oxide, which the added thickness mostly repeats.", "note": "This is one small glass. Its step scatters from glass to glass by 0.6 to 1.2 V, depending on the layer, so only the mean of many is a prediction. A state's shares are as the DFT code divides it among the atoms, and another division would give other shares.", "zero_of_the_shifts": "The blank only adds HfO₂ to HfO₂, which should shift nothing, yet its vacuum step lies 0.26 ± 0.05 V from that of the stack with no layer, for an unknown cause. So the zero of these shifts is unsure by about that much, and those from the blank were mostly more negative than the measured ones.", "threshold_shift_of_all_cells_V": {"mean": -1.445, "standard_error": 0.093, "cells": 127, "mean_from_the_stack_with_no_layer": -1.183}, "r2SCAN": {"vacuum_step_hafnia_less_silica_eV": -0.666, "slab_gap_eV": 2.748, "highest_filled_state_shares": {"O": 0.95, "Si": 0.05, "Hf": 0.0, "Te": 0.0, "Cs": 0.0}, "lowest_empty_state_shares": {"O": 0.45, "Si": 0.0, "Hf": 0.01, "Te": 0.51, "Cs": 0.02}, "threshold_shift_V": -0.927, "largest_force_left_eV_per_angstrom": 0.251, "dopants": {"Cs": {"effective_coordination_number": 5.85, "oxygen_bond_angstrom": 3.108, "share_of_its_oxygens_on_Si": 0.48, "share_of_its_oxygens_on_Hf": 0.48}, "Te": {"effective_coordination_number": 3.06, "oxygen_bond_angstrom": 1.9, "share_of_its_oxygens_on_Si": 0.0, "share_of_its_oxygens_on_Hf": 0.73}}, "Si_O_Si_bridges": 47, "oxygens_on_one_Si": 2, "O_O_bonds": 0}, "structure_from_the_learned_potentials": {"cell_angstrom": [10.5, 10.5, 30.0], "elements": "O O O Si O O Si O O Si Si Si O O Si Si O Si O Si O Si Si Si O O Si O Si O O O Si Si O O Si O O Si O O Si O O O O O O O O O O Si O Si Si O O Si O O O O O O O O Si O O O O O O O Hf Hf Hf Hf Hf Hf O Hf O Hf O O O O Hf O Hf O O O Hf O O Hf O O O O O O Hf Hf O O O O Hf Hf O O O O O O O O O O Hf O O O O O Hf Hf Hf Hf O Hf O Hf O O O O O Hf O O Te Te Te O Cs O O O O Cs O Cs Te O Cs O", "tags": "100100001000001110111101111100100010100001000010111100110001100001110101211222212111111212221122221122111111212121212111212221212211222212121221111111111111111111", "positions_angstrom": [[0.186, 9.854, 13.514], [1.394, 6.51, 7.304], [8.62, 4.161, 5.047], [0.492, 6.465, 10.85], [8.257, 10.079, 8.586], [5.277, 7.773, 5.518], [3.845, 8.242, 6.086], [9.301, 0.424, 6.485], [4.945, 8.262, 10.093], [4.896, 7.31, 8.797], [1.675, 0.043, 8.672], [8.517, 4.153, 8.175], [9.757, 8.275, 7.218], [2.667, 0.768, 7.635], [8.307, 9.951, 10.211], [7.017, 2.267, 10.885], [5.752, 2.594, 11.856], [6.628, 7.547, 6.372], [4.326, 5.905, 9.49], [3.618, 0.204, 11.072], [3.947, 2.659, 9.691], [7.432, 7.73, 11.952], [4.367, 3.67, 6.089], [4.616, 8.17, 11.679], [9.757, 9.722, 10.948], [9.958, 5.306, 11.396], [8.407, 4.966, 11.057], [0.569, 7.637, 11.961], [2.022, 5.938, 5.922], [6.277, 7.185, 7.939], [7.514, 8.582, 10.573], [3.202, 4.806, 5.955], [3.911, 0.792, 6.625], [8.727, 9.536, 7.136], [6.561, 2.606, 9.368], [3.847, 7.892, 7.69], [10.109, 8.929, 12.397], [3.892, 2.138, 5.667], [4.679, 3.568, 7.679], [0.535, 7.675, 8.025], [0.061, 2.708, 6.216], [8.099, 3.408, 11.442], [7.195, 4.681, 5.717], [7.486, 8.92, 6.305], [1.434, 8.998, 8.268], [0.747, 5.16, 5.205], [8.672, 8.189, 12.872], [3.81, 9.864, 5.844], [10.497, 7.079, 9.44], [7.786, 0.841, 10.927], [5.976, 8.108, 12.591], [3.28, 1.588, 12.006], [7.202, 4.192, 7.255], [10.064, 4.243, 5.866], [7.456, 6.108, 11.71], [3.48, 5.624, 10.868], [5.148, 2.332, 8.607], [7.341, 6.294, 5.656], [0.371, 0.977, 8.471], [4.236, 2.708, 11.264], [2.233, 0.069, 10.188], [2.702, 7.331, 5.332], [9.688, 4.899, 7.318], [8.979, 2.593, 8.291], [5.714, 4.137, 5.239], [1.89, 5.703, 10.604], [3.746, 4.222, 11.658], [8.232, 5.024, 9.47], [9.943, 1.676, 7.34], [3.835, 6.781, 11.953], [5.21, 1.019, 7.621], [3.684, 9.42, 12.112], [9.966, 0.88, 24.953], [4.847, 1.578, 19.182], [6.044, 5.204, 17.344], [1.216, 3.273, 22.937], [2.969, 4.69, 23.419], [1.216, 2.028, 24.525], [8.222, 7.272, 24.528], [10.064, 5.808, 19.259], [6.468, 4.692, 23.418], [8.244, 3.076, 20.7], [2.791, 1.961, 20.601], [8.14, 8.234, 20.925], [2.928, 7.204, 21.159], [3.175, 0.31, 19.459], [6.494, 7.036, 21.124], [8.228, 8.522, 22.946], [6.44, 4.375, 21.178], [1.218, 5.801, 23.138], [9.969, 9.937, 23.431], [1.22, 8.522, 22.945], [1.168, 3.242, 20.868], [9.856, 7.17, 20.736], [9.972, 8.569, 24.908], [2.968, 8.571, 24.901], [8.218, 2.026, 24.523], [2.966, 3.323, 24.894], [1.354, 7.047, 19.211], [6.394, 5.688, 19.515], [9.967, 3.322, 24.899], [4.717, 0.552, 23.134], [10.072, 9.677, 21.314], [4.586, 1.734, 15.051], [6.363, 9.639, 21.284], [2.945, 4.45, 21.284], [4.724, 8.227, 20.859], [2.908, 5.796, 19.653], [4.719, 5.805, 23.13], [3.144, 5.509, 17.548], [6.465, 3.322, 24.889], [1.156, 4.469, 19.272], [2.966, 9.939, 23.427], [6.501, 0.325, 19.508], [2.972, 6.128, 24.947], [7.606, 7.401, 18.948], [8.22, 0.549, 23.139], [9.949, 4.414, 21.3], [9.712, 9.48, 17.621], [4.726, 9.541, 19.29], [2.967, 0.882, 24.95], [6.942, 9.863, 17.59], [1.215, 0.55, 23.14], [4.715, 3.278, 22.935], [6.467, 9.94, 23.427], [10.134, 1.935, 20.663], [6.469, 6.128, 24.946], [4.679, 6.827, 19.358], [8.223, 3.273, 22.937], [8.22, 5.802, 23.135], [9.876, 0.331, 19.416], [4.774, 2.91, 20.805], [4.716, 2.028, 24.519], [4.721, 7.275, 24.525], [9.968, 6.127, 24.951], [9.969, 4.688, 23.423], [1.751, 2.388, 15.605], [1.219, 7.274, 24.529], [4.668, 4.307, 19.347], [6.47, 8.57, 24.899], [3.022, 9.709, 21.257], [4.719, 8.527, 22.943], [6.465, 0.882, 24.947], [1.223, 8.41, 20.79], [0.24, 1.544, 17.804], [6.526, 1.867, 21.038], [1.22, 0.707, 16.464], [3.321, 2.867, 14.412], [8.229, 8.33, 17.316], [8.132, 1.684, 19.112], [4.901, 9.33, 15.569], [8.258, 4.622, 19.308], [3.909, 4.492, 15.23], [9.615, 6.642, 17.543], [2.827, 0.404, 17.374], [8.006, 2.427, 16.367], [8.249, 9.752, 19.712], [1.264, 7.21, 15.706], [4.446, 4.203, 17.228], [1.274, 9.949, 19.395], [0.244, 1.928, 11.946], [4.984, 0.485, 10.374]]}, "structure_after_r2SCAN": {"cell_angstrom": [10.5, 10.5, 30.0], "elements": "O O O Si O O Si O O Si Si Si O O Si Si O Si O Si O Si Si Si O O Si O Si O O O Si Si O O Si O O Si O O Si O O O O O O O O O O Si O Si Si O O Si O O O O O O O O Si O O O O O O O Hf Hf Hf Hf Hf Hf O Hf O Hf O O O O Hf O Hf O O O Hf O O Hf O O O O O O Hf Hf O O O O Hf Hf O O O O O O O O O O Hf O O O O O Hf Hf Hf Hf O Hf O Hf O O O O O Hf O O Te Te Te O Cs O O O O Cs O Cs Te O Cs O", "tags": "100100001000001110111101111100100010100001000010111100110001100001110101211222212111111212221122221122111111212121212111212221212211222212121221111111111111111111", "positions_angstrom": [[0.332, 9.962, 13.324], [1.394, 6.51, 7.304], [8.62, 4.161, 5.047], [0.531, 6.466, 10.826], [8.257, 10.079, 8.586], [5.277, 7.773, 5.518], [3.845, 8.242, 6.086], [9.301, 0.424, 6.485], [4.979, 8.274, 10.08], [4.896, 7.31, 8.797], [1.675, 0.043, 8.672], [8.517, 4.153, 8.175], [9.757, 8.275, 7.218], [2.667, 0.768, 7.635], [8.323, 9.958, 10.195], [7.028, 2.27, 10.873], [5.791, 2.586, 11.873], [6.628, 7.547, 6.372], [4.351, 5.91, 9.494], [3.659, 0.248, 11.044], [4.016, 2.726, 9.75], [7.507, 7.764, 11.952], [4.367, 3.67, 6.089], [4.68, 8.205, 11.677], [9.809, 9.735, 10.842], [10.011, 5.294, 11.378], [8.449, 4.973, 11.053], [0.618, 7.666, 11.89], [2.022, 5.938, 5.922], [6.277, 7.185, 7.939], [7.574, 8.57, 10.552], [3.202, 4.806, 5.955], [3.911, 0.792, 6.625], [8.727, 9.536, 7.136], [6.581, 2.61, 9.354], [3.847, 7.892, 7.69], [10.202, 8.984, 12.29], [3.892, 2.138, 5.667], [4.679, 3.568, 7.679], [0.535, 7.675, 8.025], [0.061, 2.708, 6.216], [8.118, 3.421, 11.428], [7.195, 4.681, 5.717], [7.486, 8.92, 6.305], [1.434, 8.998, 8.268], [0.747, 5.16, 5.205], [8.763, 8.28, 12.833], [3.81, 9.864, 5.844], [10.504, 7.048, 9.418], [7.806, 0.842, 10.923], [6.05, 8.133, 12.565], [3.316, 1.592, 11.997], [7.202, 4.192, 7.255], [10.064, 4.243, 5.866], [7.551, 6.133, 11.752], [3.524, 5.657, 10.885], [5.148, 2.332, 8.607], [7.341, 6.294, 5.656], [0.371, 0.977, 8.471], [4.255, 2.761, 11.349], [2.256, 0.083, 10.174], [2.702, 7.331, 5.332], [9.688, 4.899, 7.318], [8.979, 2.593, 8.291], [5.714, 4.137, 5.239], [1.934, 5.713, 10.602], [3.777, 4.28, 11.721], [8.249, 5.038, 9.468], [9.943, 1.676, 7.34], [3.879, 6.827, 11.945], [5.21, 1.019, 7.621], [3.762, 9.471, 12.088], [7.978, 2.32, 24.818], [2.854, 3.041, 19.065], [4.122, 6.674, 17.272], [-0.771, 4.713, 22.802], [0.981, 6.13, 23.284], [-0.771, 3.468, 24.39], [6.234, 8.712, 24.393], [8.116, 7.239, 19.18], [4.481, 6.131, 23.283], [6.27, 4.492, 20.545], [0.806, 3.401, 20.487], [6.165, 9.732, 20.788], [0.933, 8.657, 21.013], [1.186, 1.772, 19.334], [4.532, 8.503, 21.005], [6.24, 9.962, 22.811], [4.428, 5.815, 21.068], [-0.77, 7.241, 23.003], [7.982, 11.376, 23.296], [-0.768, 9.962, 22.81], [-0.808, 4.674, 20.74], [7.873, 8.662, 20.604], [7.985, 10.009, 24.773], [0.98, 10.01, 24.766], [6.23, 3.465, 24.388], [0.978, 4.763, 24.759], [-0.631, 8.48, 19.081], [4.428, 7.142, 19.444], [7.979, 4.761, 24.764], [2.729, 1.992, 23.0], [8.097, 11.156, 21.147], [2.589, 3.203, 14.625], [4.38, 11.094, 21.131], [0.972, 5.895, 21.142], [2.737, 9.686, 20.727], [0.934, 7.23, 19.53], [2.732, 7.245, 22.995], [1.213, 6.851, 17.419], [4.478, 4.762, 24.754], [-0.807, 5.889, 19.139], [0.978, 11.379, 23.292], [4.509, 1.791, 19.329], [0.985, 7.568, 24.812], [5.646, 8.872, 18.831], [6.232, 1.988, 23.004], [7.988, 5.857, 21.164], [7.677, 10.819, 17.497], [2.725, 11.0, 19.16], [0.98, 2.322, 24.815], [4.876, 11.184, 17.43], [-0.772, 1.99, 23.005], [2.727, 4.718, 22.8], [4.48, 11.379, 23.292], [8.16, 3.391, 20.434], [4.482, 7.568, 24.811], [2.703, 8.258, 19.262], [6.236, 4.713, 22.802], [6.233, 7.241, 23.0], [7.887, 1.79, 19.183], [2.797, 4.348, 20.693], [2.728, 3.468, 24.384], [2.733, 8.714, 24.39], [7.981, 7.566, 24.816], [7.982, 6.128, 23.288], [-0.036, 4.089, 15.44], [-0.768, 8.713, 24.394], [2.71, 5.73, 19.209], [4.483, 10.01, 24.764], [1.024, 11.164, 21.117], [2.731, 9.967, 22.808], [4.478, 2.322, 24.812], [-0.772, 9.872, 20.645], [-1.697, 3.05, 17.552], [4.563, 3.31, 20.883], [-0.591, 2.397, 16.233], [1.476, 4.543, 14.162], [6.157, 9.758, 17.171], [6.137, 3.178, 18.886], [2.949, 10.858, 14.993], [6.264, 6.078, 19.245], [2.202, 6.012, 15.058], [7.608, 7.819, 17.406], [0.916, 2.037, 17.222], [6.591, 5.128, 16.39], [6.26, 11.271, 19.576], [-0.534, 8.784, 16.036], [2.577, 5.624, 17.141], [-0.701, 11.398, 19.197], [0.319, 1.962, 11.581], [5.008, 0.488, 10.292]]}, "run_times": ["melt and quench of 2 cells with the learned potential PET-MAD, 64 runs (162 atoms): 2,031 to 5,428 s each on 4 vCPUs (AMD EPYC, Intel Xeon).", "r²SCAN relaxation, 127 runs (162 atoms): 138 to 1,164 s each on 16 vCPUs (AMD EPYC, Intel Xeon).", "HSE06 single point, 4 runs (162 atoms): 661 to 1,314 s each on 16 vCPUs (AMD EPYC, Intel Xeon)."]}